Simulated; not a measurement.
{"formula": "Ag3Bi4O12", "space_group": "Im-3", "property": "plasma frequency and Fermi velocity", "method": {"name": "r²SCAN", "program": "The DFT code and BoltzTraP2 26.3.1", "known_error": "In our tests on 28 metals, its plasma frequencies missed the measured ones by 13% in the median and were mostly too high, most of all in the magnets Fe and FeSn, at 1.7 and 2.6 times the measured."}, "notes": ["BoltzTraP2 interpolated the bands from 45 irreducible k-points. The sums over the Fermi surface are at 300 K, without spin–orbit coupling. The plasma frequency is Drude's, unscreened. All electrons are taken to have one mean free path λ, which isn't calculated. Correlations that make electrons heavier are left out."], "caution": "The crystal's structure or ground state is in some doubt; see the notes after the results.", "structure": {"cell": {"a": 8.221}, "sites": [["Ag", "6b", 0, 0.5, 0.5], ["Bi", "8c", 0.25, 0.25, 0.25], ["O", "24g", 0, 0.1757, 0.3251]], "relaxed_in": "r²SCAN", "starting_structure": "a calculated one from the Alexandria database"}, "values": {"plasma_frequency_eV": 1.93, "rms_fermi_velocity_1e5_m_per_s": 3.01, "resistivity_times_mean_free_path_1e-16_ohm_m2": 41.6}, "ground_state": {"method": "r²SCAN", "program": "dft", "energy_above_hull_meV_per_atom": 35, "magnetic_order": "none"}, "notes_on_the_results": {"notes": ["On their own k-mesh, these sums have 0.23 states per eV and atom at the Fermi level.", "The remaining notes are on the crystal's structure and ground state.", "By the formula's charges, there are holes on its Ag or its anions, which r²SCAN may spread too far. So the real crystal may have moments or a gap, as most other salts with such holes do in our calculations."]}, "run_times": {"this_property": ["r²SCAN single point with band energies, 3 runs (19 atoms, 6×6×6 k-mesh): from 6 s (bands at 23 k-points) to 28 s (bands at 320 k-points) on 16 vCPUs (AMD EPYC), summing to 43 s.", "BoltzTraP2, band interpolation and Boltzmann transport, 2 runs (19 atoms, 6 bands): 3 s (23 irreducible k-points) and 3 s (45 irreducible k-points) on 4 vCPUs (AMD EPYC).", "Together these used 12 vCPU-minutes."]}}